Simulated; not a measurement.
{"formula": "Cs3RbZn2Ge2", "space_group": "Pm", "property": "spin–orbit splittings at the band edges", "method": {"name": "r²SCAN with spin–orbit coupling", "program": "dft", "known_error": "In our tests on 11 semiconductors with no atom heavier than tellurium, r²SCAN's split-off energies were typically 5% under the measured ones (in Carrier and Wei, arXiv:cond-mat/0403409), while its gaps are usually too narrow, and its spin splittings have had only one test against measurement (Sakano et al., arXiv:1205.3005)."}, "notes": ["The bands, and so the gap, were made self-consistent with spin–orbit coupling, with no atom moved.", "Coordinates of k are in the reciprocal axes of the conventional cell."], "caution": "The crystal's structure or ground state is in some doubt; see the notes after the results.", "structure": {"cell": {"a": 6.683, "b": 6.602, "c": 7.341, "beta": 111.3}, "sites": [["Cs", "1a", 0, 0, 0], ["Cs", "1a", 0.3478, 0, 0.6804], ["Cs", "1b", 0.0904, 0.5, 0.3453], ["Rb", "1b", 0.7515, 0.5, 0.6661], ["Zn", "2c", 0.5458, 0.249, 0.1774], ["Ge", "1a", 0.7452, 0, 0.4086], ["Ge", "1b", 0.36, 0.5, 0.9398]], "relaxed_in": "r²SCAN", "starting_structure": "a calculated one from the Open Quantum Materials Database"}, "values": {"r²SCAN_gap_without_the_coupling_eV": 0.65, "r²SCAN_gap_with_the_coupling_eV": 0.65, "valence_top_at": "Γ", "conduction_bottom_at": "zone-boundary point k = (0, 0, 0.5)", "valence_spin_splitting_meV": 0, "valence_spin_splitting_coefficient_α_eV_Å": 0.05, "conduction_spin_splitting_meV": 0, "conduction_spin_splitting_coefficient_α_eV_Å": "under 0.05"}, "ground_state": {"method": "r²SCAN", "program": "dft", "energy_above_hull_meV_per_atom": 1, "magnetic_order": "none"}, "notes_on_the_results": {"notes": ["Without the coupling, neither edge is a threefold level that lies clear of the other bands, so no split-off energy is given.", "Spins at the valence edge: the band's two branches lie within 1 meV of each other. Near Γ they part by 2αk, with a linear coefficient α of 0.05 eV Å roughly along [1 0 1], under 0.05 along [0 1 0], and next to nothing at right angles to both. The spins mix Rashba's pattern with Dresselhaus's. Their component along any one axis makes up at most 77% of their squared length, with each direction of k weighted by its splitting squared. Rashba's pattern makes up 23% of the spins' squared length, with the same weights.", "Spins at the conduction edge: the band's two branches lie within 1 meV of each other. Near the zone-boundary point k = (0, 0, 0.5) they have no splitting that is linear in k, or one with a coefficient under 0.05 eV Å. The fit gives about 0.019, which is too small to be resolved here.", "The remaining notes are on the crystal's structure and ground state.", "The crystal's relaxation moved far from the starting structure.", "At its size, the gap in r²SCAN is typically 20 to 40% too narrow, by our tests, and can be under half the real one."]}, "run_times": {"this_property": ["r²SCAN+SOC single point with band energies (8 atoms, 48 k-points, with a search for the band edges over many further k-points): 74 s on 16 vCPUs (Intel Xeon)."]}}